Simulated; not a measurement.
{"formula": "ZrS", "space_group": "P4/nmm", "property": "Bader charges", "method": {"name": "r²SCAN, with Bader's analysis of the density", "program": "our DFT code", "known_error": "In our tests on over 100 crystals, our DFT code's and VASP's mean charges of an element differed by 0.01 e in the median, and by about 0.3 e at most, in perchlorates, where our DFT code's match a calculation with all the electrons."}, "notes": ["A Bader charge is not an oxidation state: in a salt it's usually smaller, and in an alloy it also counts how the atoms share the space.", "Our own script averages the atoms' charges, and gives any maximum of the density on a bond between two like atoms of a non-metal or metalloid to those atoms.", "Electrons between the atoms, as in an electride, count as an atom's unless the density has a maximum there."], "structure": {"origin_choice": 2, "cell": {"a": 3.602, "c": 5.552}, "sites": [["Zr", "2c", 0.25, 0.25, 0.1861], ["S", "2c", 0.25, 0.25, 0.7036]], "relaxed_in": "r²SCAN", "starting_structure": "a calculated one from the Materials Project"}, "values": {"mean_charges_e": {"Zr": 1.48, "S": -1.48}, "mean_basin_volumes_Å3": {"Zr": 14.7, "S": 21.3}}, "ground_state": {"method": "r²SCAN", "program": "our DFT code", "energy_above_hull_meV_per_atom": 197, "magnetic_order": "none"}, "notes_on_the_results": {"notes": ["The remaining notes are on the crystal's structure and ground state.", "The crystal lies 197 meV per atom above another structure of this formula, one built by analogy with a form of HfS, in space group P-6m2."]}, "run_times": {"this_property": ["Our DFT code, r²SCAN single point with Bader charges (4 atoms, 2,904 k-points): 9 s on 4 vCPUs (AMD EPYC)."]}}